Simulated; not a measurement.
{"formula": "YNbO4", "space_group": "C2/c", "property": "Raman spectrum", "method": {"name": "harmonic modes at Γ, from force constants, Born charges and Raman tensors by perturbation theory in r²SCAN, with Placzek's formula for a powder's areas at 532 nm and 300 K, off resonance", "program": "The DFT code, with our own scripts for the modes, their symmetries and their areas", "known_error": "In our tests on 40 insulators, half of 110 measured Raman lines were met within 1.4%, and nine in ten within 7%; the line of largest area was the one that is measured strongest in 8 of 10 crystals (whose spectra we took from memory), and no efficiency was set against a measured one."}, "notes": ["Strongest means of largest area. Widths aren't calculated, and a narrow line may stand taller.", "The remaining notes are on the crystal's structure and ground state.", "In a wide-gap oxide of Ti, V, Nb, Ta, Mo or W, the gap in r²SCAN is typically 0 to 15% below the measured edge of absorption, by our tests."], "values": {"lines_allowed_by_symmetry": 18, "strongest_line_cm-1": 811, "strongest_line_percent_of_area": 28, "strongest_line_efficiency_1e-9_per_cm_per_sr": 360, "total_efficiency_1e-9_per_cm_per_sr": 1300, "lines": [{"frequency_cm-1": 131, "symmetry": "Ag", "area_percent_of_strongest": 53, "kinetic_energy_and_motion": "Nb 57%, O 24%, Y 20%"}, {"frequency_cm-1": 238, "symmetry": "Ag", "area_percent_of_strongest": 24, "kinetic_energy_and_motion": "O 95%; turns NbO₄ groups"}, {"frequency_cm-1": 325, "symmetry": "Ag", "area_percent_of_strongest": 74, "kinetic_energy_and_motion": "O 98%; bends NbO₄ groups"}, {"frequency_cm-1": 337, "symmetry": "Ag", "area_percent_of_strongest": 35, "kinetic_energy_and_motion": "O 83%; bends NbO₄ groups"}, {"frequency_cm-1": 419, "symmetry": "Bg", "area_percent_of_strongest": 11, "kinetic_energy_and_motion": "O 97%; bends NbO₄ groups"}, {"frequency_cm-1": 435, "symmetry": "Bg", "area_percent_of_strongest": 8, "kinetic_energy_and_motion": "O 99%; stretches Y–O"}, {"frequency_cm-1": 687, "symmetry": "Ag", "area_percent_of_strongest": 9, "kinetic_energy_and_motion": "O 87%; stretches Nb–O antisymmetrically"}, {"frequency_cm-1": 811, "symmetry": "Ag", "area_percent_of_strongest": 100, "kinetic_energy_and_motion": "O 95%; stretches Nb–O"}], "other_lines_cm-1": [143, 164, 210, 215, 225, 330, 379, 460, 661, 702], "optical_modes_by_where_symmetry_allows_them": {"Raman": "8Ag + 10Bg", "infrared": "7Au + 8Bu"}, "mean_electronic_permittivity": 4.47}, "structure": {"cell": {"a": 7.084, "b": 10.985, "c": 5.093, "beta": 131.81}, "sites": [["Y", "4e", 0, 0.1285, 0.25], ["Nb", "4e", 0, 0.6081, 0.25], ["O", "8f", 0.1604, 0.2896, 0.6617], ["O", "8f", 0.2469, 0.4675, 0.2017]], "relaxed_in": "r²SCAN", "starting_structure": "a measured one from the Crystallography Open Database"}, "ground_state": {"method": "r²SCAN", "program": "dft", "energy_above_hull_meV_per_atom": 0, "magnetic_order": "none"}, "notes_on_the_results": {"notes": ["Of the 18 lines, 8 are described in full. What is described has about 89% of the area, and takes in the 8 strongest.", "A separate calculation of its harmonic spectrum, by frozen waves, found no imaginary mode at its own wavevectors."]}, "run_times": {"this_property": ["r²SCAN DFPT Γ-point phonons, permittivity and Born charges with their ground state (12 atoms, 75 k-points): 2.4 min on 16 vCPUs (Intel Xeon).", "r²SCAN DFPT Raman tensors and χ⁽²⁾ with their ground state (12 atoms, 3×3×3 k-mesh, 4×4×4 k-mesh for the field's response in a reduced basis): 4.0 min on 16 vCPUs (Intel Xeon).", "Together these used 1.7 vCPU-hours."]}}